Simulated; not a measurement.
{"formula": "Sr2CuRuO6", "space_group": "I4/m", "property": "Bader charges", "method": {"name": "r²SCAN+U (U = 3 eV on Cu), with Bader's analysis of the density", "program": "our DFT code", "known_error": "In our tests on over 100 crystals, our DFT code's and VASP's mean charges of an element differed by 0.01 e in the median, and by about 0.3 e at most, in perchlorates, where our DFT code's match a calculation with all the electrons."}, "notes": ["Sites are numbered by element in the order of the structure's list, and are given only where an element's atoms differ by 0.05 e or more.", "A Bader charge is not an oxidation state: in a salt it's usually smaller, and in an alloy it also counts how the atoms share the space.", "Our own script averages the atoms' charges, and gives any maximum of the density on a bond between two like atoms of a non-metal or metalloid to those atoms.", "Electrons between the atoms, as in an electride, count as an atom's unless the density has a maximum there.", "The remaining notes are on the crystal's structure and ground state.", "r²SCAN+U can choose the wrong magnetic order, or give one to a crystal that really has none.", "With a U, an order of the d orbitals can distort a crystal far more than it really does."], "caution": "The crystal's structure or ground state is in some doubt; see the notes after the results.", "structure": {"cell": {"a": 5.344, "c": 8.506}, "sites": [["Sr", "4d", 0, 0.5, 0.25], ["Cu", "2a", 0, 0, 0], ["Ru", "2b", 0, 0, 0.5], ["O", "4e", 0, 0, 0.2728], ["O", "8h", 0.1992, 0.3076, 0]], "relaxed_in": "r²SCAN+U (U = 3 eV on Cu)", "starting_structure": "a calculated one from the Open Quantum Materials Database"}, "values": {"mean_charges_e": {"Sr": 1.64, "Cu": 1.27, "Ru": 2.21, "O": -1.13}, "charges_of_unlike_sites_e": {"O1": -1.18, "O2": -1.1}, "mean_basin_volumes_Å3": {"Sr": 15.6, "Cu": 8.6, "Ru": 9.2, "O": 12.1}}, "ground_state": {"method": "r²SCAN+U", "program": "our DFT code", "energy_above_hull_meV_per_atom": 15, "magnetic_order": "ferrimagnetic"}, "notes_on_the_results": {"notes": ["The remaining notes are on the crystal's structure and ground state.", "The crystal's relaxation began in space group R-3 with 10 atoms in the primitive cell, and didn't keep that symmetry, though it ended within 0.03 Å of some that it had lacked.", "The Cu and Ru ions lie on a symmetry axis and, by a rough count from the net moment, may have their d level partly filled, and no run started from a Jahn–Teller distortion that alternates from ion to ion. So r²SCAN+U could have missed a gap that needs such a distortion, or an order of the orbitals or charges.", "The crystal comes out as a metal with its U, which suits insulators: a U favours moments, and an order of charges or orbitals that would open a gap can be missed.", "The ground state leaves out spin–orbit coupling, which is strong on Ru, and can change or remove the moments, and with them the order and any gap."]}, "run_times": {"this_property": ["Our DFT code, r²SCAN+U single point with Bader charges (10 atoms, 9×9×9 k-mesh, spin-polarised): 24 s on 16 vCPUs (AMD EPYC)."]}}